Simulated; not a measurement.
{"film": "amorphous AlN", "gas": "Ne", "method": "Plane-wave PAW DFT in VASP 6.6.1, at Γ, in fixed periodic cells with one neutral molecule or atom of the gas. The learned potential PET-MAD-S 1.6, with D3, proposed the sites and paths, and chose the optimiser's steps. Any structure here was then relaxed on r²SCAN+rVV10's own forces, with a cutoff of 400 eV and VASP's standard PAW datasets for most non-metals. Those settings also gave the vibrations, and leave multiple bonds such as N₂'s about 1% too long. Energies are single points at those structures, with more accurate datasets and a cutoff of 600 eV, in r²SCAN+rVV10, rev-vdW-DF2, PBE0-D3(BJ) and r²SCAN. The last lacks long-range dispersion, and any of them may prefer another site or path than the first's. Spin is assumed to be absent. Energies have no zero-point or thermal term, unless they say so.", "cells": "The film is modelled by 6 periodic cells, with no surface, which were chosen from 12 for a low energy and a wide gap. First the learned potential PET-MAD-S 1.6 quenched them from the melt at a median of about 100 K/ps, with springs to keep hot anions from pairing. r²SCAN, in an earlier build of our DFT code, then aged each by keeping whichever of over 100 local disturbances lowered it, and r²SCAN+rVV10 relaxed it to zero stress. This case tried 5 of them, with their atoms relaxed again in VASP.", "check_against_measurements": "This case has no verdict of its own. r²SCAN+rVV10's medians, with zero-point energy, were compared with measurements by marks that were set beforehand. For He, Ne, H₂, O₂, Ar and N₂ in plain, melt-quenched amorphous SiO₂ they're 0.07 eV from silica glass's heats of solution on average, and five bind too strongly. That passes the mark of 0.1 eV, but is 64% of their mean size, so it shows little more than that they're small. SiO₂ of ordinary density that was built by bond switching does the same.", "known_errors": "These are in r²SCAN+rVV10, with percentages of the values' mean size. A case's cells scatter by 0.12 eV (33%) on average, as a standard deviation, so a median of five is itself rough. In cells of 22 films, nearly all of light elements, eight k-points, relaxing at the final settings, or single points in a second code (our DFT code) each moved the value by at most 0.006 eV (under 2%) on average, as did eight copies of the cell with one molecule, in the learned potential. A harder search from another seed found a site more than 0.05 eV lower in 1 of 30 cells, by 0.38 eV (57% of that one).", "film_alone": {"atoms_in_a_cell": {"Al": 54, "N": 54}, "density_g_per_cm3": 3.12, "median_gap_at_Γ_eV": {"r²SCAN+rVV10": 2.69, "rev-vdW-DF2": 2.27, "PBE0-D3(BJ)": 4.21, "r²SCAN": 2.74}}, "definitions": "A cell's energy of solution is that of moving one molecule or atom from the vacuum to the lowest site found in that cell, and is negative where it binds. The gas has to stay whole, with no new covalent bond, though it may bind to a metal's ion, and H₂O, NH₃, HF and H₂ to any cation. The potential relaxed it from dozens of starts in each cell, and r²SCAN+rVV10 from the lowest few of those. A real film also has rare sites that cells so small lack, which could hold the first of a gas more tightly. The gas's vibrations are harmonic, with the film held. One whose force constant is negative or under 0.05 eV/Å² is listed as soft, and is raised to that wherever it's used. The film's strain energy is that of its atoms as they stand, with the gas taken away, minus the relaxed film's. Two of the film's atoms count as bonded up to 0.33 Å beyond their covalent radii's sum, but not a metal to a metal, Si or Ge, nor two cations that only share an edge. A bond is listed as broken or made only if their distance also changes by more than 0.5 Å.", "cells_with_a_value": 5, "median_energy_of_solution_eV": {"r²SCAN+rVV10": 1.03, "rev-vdW-DF2": 1.21, "PBE0-D3(BJ)": 1.14, "r²SCAN": 1.17}, "methods_with_dispersion_agree": {"on_the_sign": true, "spread_eV": 0.18, "as_a_percent_of_r²SCAN+rVV10's": 17}, "r²SCAN+rVV10's_median_with_the_gas's_zero-point_energy_eV": 1.08, "by_cell": {"cell 1": {"energy_above_the_free_gas_eV": {"r²SCAN+rVV10": 1.16, "rev-vdW-DF2": 1.32, "PBE0-D3(BJ)": 1.27, "r²SCAN": 1.3}, "r²SCAN+rVV10": {"zero-point_energy_above_the_free_gas's_eV": 0.05, "gas's_wavenumbers_per_cm": [140, 260, 330], "nearest_contacts_Å": "Ne···Al 2.41, Ne···N 2.45, Ne···N 2.48, Ne···Al 2.52, Ne···Al 2.55, Ne···Al 2.60", "gas's_Bader_charge": -0.1, "from_its_centre_to_the_untouched_film's_nearest_atom_Å": 2.34, "film's_largest_move_Å": "Al 0.15", "film's_strain_energy_eV": 0.12, "film's_bonds_changed": "none", "film's_atoms_within_4_Å_of_that_centre": "Al 0.05 -2.39 0.30; N 1.47 1.95 -0.11; N -1.30 -1.88 -0.96; Al 0.37 1.85 -1.68; Al 0.32 2.18 1.28; Al -1.44 -0.33 2.14; N 0.77 0.17 -2.55; N -2.54 0.27 0.77; N -0.12 0.98 2.53; N -0.26 -1.77 2.07; N 1.77 -1.99 -0.71; Al -0.54 -1.21 -2.56; Al 1.06 -0.44 2.82; Al -2.52 1.88 -0.33; Al -2.90 -1.23 -0.32; Al 2.99 0.94 0.50; Al 2.43 -0.74 -2.00; N 2.70 -0.34 1.82; N -1.10 3.16 0.56; Al 2.84 -2.02 0.88; N -2.04 2.17 -2.10; N 3.68 0.41 -1.17"}}, "cell 2": {"energy_above_the_free_gas_eV": {"r²SCAN+rVV10": 0.39, "rev-vdW-DF2": 0.58, "PBE0-D3(BJ)": 0.5, "r²SCAN": 0.53}, "r²SCAN+rVV10": {"zero-point_energy_above_the_free_gas's_eV": 0.03, "gas's_wavenumbers_per_cm": [140, 190, 220], "nearest_contacts_Å": "Ne···Al 2.52, Ne···N 2.66, Ne···Al 2.71, Ne···N 2.71, Ne···N 2.76, Ne···Al 2.79", "gas's_Bader_charge": -0.08, "from_its_centre_to_the_untouched_film's_nearest_atom_Å": 2.47, "film's_largest_move_Å": "Al 0.06", "film's_strain_energy_eV": 0.04, "film's_bonds_changed": "none", "film's_atoms_within_4_Å_of_that_centre": "Al 0.54 0.66 2.37; N 0.47 -1.87 -1.83; Al -1.05 -2.33 -0.90; N -2.17 1.52 -0.56; N 0.07 -1.13 2.52; Al 2.16 1.75 -0.28; Al -2.02 0.34 -1.91; Al 2.14 -1.60 -0.86; N 1.73 1.74 1.53; Al -2.32 1.16 1.30; N 0.68 2.63 -1.04; N -0.90 1.82 2.25; N 2.89 0.17 -0.95; N -2.57 -1.38 -1.39; N -0.59 0.83 -3.12; Al -1.15 3.00 -0.77; N -3.01 -0.53 1.55; N -0.70 -3.32 0.62; N 2.26 -2.49 0.84; Al 0.48 -0.73 -3.36; Al 1.68 -2.13 2.61; Al -0.89 -2.78 2.38; Al 0.29 3.33 1.85; Al 0.33 2.58 -2.84; Al -3.87 -0.90 -0.01"}}, "cell 3": {"energy_above_the_free_gas_eV": {"r²SCAN+rVV10": 0.62, "rev-vdW-DF2": 0.74, "PBE0-D3(BJ)": 0.72, "r²SCAN": 0.76}, "r²SCAN+rVV10": {"zero-point_energy_above_the_free_gas's_eV": 0.04, "gas's_wavenumbers_per_cm": [150, 190, 260], "nearest_contacts_Å": "Ne···N 2.55, Ne···Al 2.60, Ne···N 2.60, Ne···N 2.70, Ne···Al 2.77, Ne···Al 2.80", "gas's_Bader_charge": -0.08, "from_its_centre_to_the_untouched_film's_nearest_atom_Å": 2.05, "film's_largest_move_Å": "N 0.59", "film's_strain_energy_eV": 0.11, "film's_bonds_changed": {"made": {"Al–N": 1}}, "film's_atoms_within_4_Å_of_that_centre": "N -2.07 -1.16 -0.94; Al -0.75 2.47 0.26; N 2.40 0.16 -0.99; N -1.21 -1.27 2.05; Al 1.26 1.20 -2.15; Al 0.95 0.92 2.47; N -0.63 1.87 2.06; N 0.74 2.61 -0.96; N 1.85 -1.02 1.96; Al -1.83 -2.23 0.59; Al -0.94 -0.87 -2.66; Al 2.88 0.11 0.77; Al 0.36 -2.23 1.95; N -2.25 1.91 -0.82; Al 2.14 -1.65 -1.44; Al -1.89 0.39 2.47; N 2.26 1.75 1.49; N -0.32 0.83 -3.16; Al -3.24 0.37 -0.50; N 0.65 -1.96 -2.80; N -0.33 -3.48 0.80; Al -1.64 2.06 -2.60; N -3.47 0.34 1.40; Al 2.23 3.09 0.07; N 2.40 -3.00 -0.16"}}, "cell 4": {"energy_above_the_free_gas_eV": {"r²SCAN+rVV10": 1.03, "rev-vdW-DF2": 1.21, "PBE0-D3(BJ)": 1.14, "r²SCAN": 1.17}, "r²SCAN+rVV10": {"zero-point_energy_above_the_free_gas's_eV": 0.04, "gas's_wavenumbers_per_cm": [170, 190, 330], "nearest_contacts_Å": "Ne···N 2.39, Ne···Al 2.39, Ne···N 2.53, Ne···Al 2.55, Ne···Al 2.58, Ne···N 2.70", "gas's_Bader_charge": -0.09, "from_its_centre_to_the_untouched_film's_nearest_atom_Å": 2.26, "film's_largest_move_Å": "N 0.14", "film's_strain_energy_eV": 0.12, "film's_bonds_changed": "none", "film's_atoms_within_4_Å_of_that_centre": "N 2.18 -0.64 -0.73; Al -1.28 0.16 2.02; N -2.45 -0.32 0.53; Al -0.17 2.54 0.22; Al 0.98 -1.20 -2.06; N -0.02 -1.30 2.37; N -1.17 2.06 -1.35; N -0.38 1.80 2.01; N -0.70 -2.05 -1.78; Al 2.16 1.00 -1.59; Al -2.54 0.71 -1.15; N 1.56 2.39 -0.54; Al -2.17 -1.98 -0.56; Al 2.57 -1.93 0.58; Al 1.56 -0.40 2.87; N 1.15 0.34 -3.11; Al 0.04 -2.94 1.58; Al -0.15 1.81 -3.02; N 2.47 1.22 2.43; Al 2.74 2.27 0.94; N -1.56 -3.31 0.71; N 1.34 -3.50 0.24; Al 0.32 -3.51 -1.41; N -2.85 -0.62 -2.47"}}, "cell 5": {"energy_above_the_free_gas_eV": {"r²SCAN+rVV10": 1.23, "rev-vdW-DF2": 1.39, "PBE0-D3(BJ)": 1.33, "r²SCAN": 1.37}, "r²SCAN+rVV10": {"zero-point_energy_above_the_free_gas's_eV": 0.04, "gas's_wavenumbers_per_cm": [140, 230, 320], "nearest_contacts_Å": "Ne···Al 2.26, Ne···N 2.37, Ne···N 2.49, Ne···N 2.52, Ne···Al 2.67, Ne···N 2.69", "gas's_Bader_charge": -0.1, "from_its_centre_to_the_untouched_film's_nearest_atom_Å": 1.57, "film's_largest_move_Å": "Al 1.51", "film's_strain_energy_eV": 0.26, "film's_bonds_changed": {"broken": {"Al–N": 4}, "made": {"Al–N": 4}}, "film's_atoms_within_4_Å_of_that_centre": "Al -0.37 -2.23 -0.05; N 1.58 1.74 -0.31; N 0.56 -1.65 1.78; N -1.53 1.85 -0.76; Al -1.82 0.28 -1.93; N -1.87 -1.55 -1.14; N 0.91 -2.11 -1.38; Al 0.15 -0.05 2.70; Al -1.87 1.85 1.10; Al 0.25 2.72 -0.95; N -1.50 0.77 2.59; Al 0.82 -0.99 -2.91; N 1.78 0.82 2.52; Al 2.43 -0.96 2.06; N -0.49 0.33 -3.30; Al 2.44 1.98 1.30; Al -1.05 -2.39 2.33; Al 2.51 -2.51 -0.65; N -2.69 -1.66 1.87; Al -3.33 -1.65 0.08; Al 3.19 1.87 -1.05; N 3.44 -1.61 0.67"}}}, "notes_on_the_results": {"doubts": ["At cell 5's lowest site, the film has settled 0.21 eV below its first form, even with the gas taken out, so that energy counts from the settled film."]}, "run_times": ["r²SCAN+rVV10 relaxation and vibrations of the free gas, in VASP (1 atoms): 50 s on 16 vCPUs (AMD EPYC).", "single points in r²SCAN+rVV10, then rev-vdW-DF2, then r²SCAN, then PBE0-D3(BJ), in VASP, 17 runs (1 to 109 atoms): 209 to 1,414 s each on 16 vCPUs (AMD EPYC, Intel Xeon).", "r²SCAN+rVV10 relaxation of the film alone, in VASP, 14 runs (108 atoms): 91 to 1,072 s each on 16 vCPUs (AMD EPYC, Intel Xeon).", "the search for sites and paths with the learned potential PET-MAD-S 1.6, 5 runs (109 atoms): 1,841 to 5,635 s each on 16 vCPUs (AMD EPYC).", "r²SCAN+rVV10 relaxation of the gas at a site, in VASP, 12 runs (109 atoms): 110 to 659 s each on 16 vCPUs (AMD EPYC, Intel Xeon).", "r²SCAN+rVV10 search for the saddle at a top, in VASP, 36 runs (109 atoms): 213 to 1,138 s each on 16 vCPUs (AMD EPYC, Intel Xeon).", "r²SCAN+rVV10 relaxations from both sides of the highest top, in VASP, 5 runs (109 atoms): 1,044 to 1,414 s each on 16 vCPUs (AMD EPYC).", "single points in r²SCAN+rVV10, in VASP, 10 runs (108 atoms): 131 to 239 s each on 16 vCPUs (AMD EPYC).", "r²SCAN+rVV10 vibrations of the gas in the held film, in VASP, 10 runs (109 atoms): 245 to 352 s each on 16 vCPUs (AMD EPYC, Intel Xeon)."]}